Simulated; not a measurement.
{"formula": "MnCu4Zn", "space_group": "C2/m", "property": "Bader charges", "method": {"name": "r²SCAN, with Bader's analysis of the density", "program": "our DFT code", "known_error": "In our tests on over 100 crystals, our DFT code's and VASP's mean charges of an element differed by 0.01 e in the median, and by about 0.3 e at most, in perchlorates, where our DFT code's match a calculation with all the electrons."}, "notes": ["Sites are numbered by element in the order of the structure's list, and are given only where an element's atoms differ by 0.05 e or more.", "A Bader charge is not an oxidation state: in a salt it's usually smaller, and in an alloy it also counts how the atoms share the space.", "Our own script averages the atoms' charges, and gives any maximum of the density on a bond between two like atoms of a non-metal or metalloid to those atoms.", "Electrons between the atoms, as in an electride, count as an atom's unless the density has a maximum there.", "The remaining notes are on the crystal's structure and ground state.", "r²SCAN can give a metal moments that are too large, or that the real one lacks, and can choose the wrong order."], "structure": {"cell": {"a": 4.427, "b": 7.879, "c": 4.396, "beta": 105.71}, "sites": [["Mn", "2a", 0, 0, 0], ["Cu", "4g", 0, 0.3322, 0], ["Cu", "4h", 0, 0.1704, 0.5], ["Zn", "2d", 0, 0.5, 0.5]], "relaxed_in": "r²SCAN", "starting_structure": "a calculated one from the Alexandria database"}, "values": {"mean_charges_e": {"Mn": 0.63, "Cu": -0.19, "Zn": 0.14}, "charges_of_unlike_sites_e": {"Cu1": -0.23, "Cu2": -0.16}, "mean_basin_volumes_Å3": {"Mn": 11.4, "Cu": 12.6, "Zn": 12.2}}, "ground_state": {"method": "r²SCAN", "program": "our DFT code", "energy_above_hull_meV_per_atom": 33, "magnetic_order": "antiferromagnetic"}, "run_times": {"this_property": ["Our DFT code, r²SCAN single point with Bader charges (12 atoms, 675 k-points, spin-polarised): 41 s on 16 vCPUs (AMD EPYC)."]}}